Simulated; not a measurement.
{"formula": "Y2Fe2B2C", "space_group": "C2/m", "property": "magnetic moments under pressure", "method": {"name": "r²SCAN, from cells of slightly less and more volume with the shape and atoms relaxed, at 0 K", "program": "dft", "known_error": "In our tests of r²SCAN on three strongly magnetic metals, the net moment's fall with pressure was within 12% of the measured one in two of them, but three times too small in YFe₂, and in 29 crystals whose d ln m/d ln V was 1 or more, another meta-GGA found no magnetic order in half, and typically differed by a factor of two in the rest."}, "notes": ["The remaining notes are on the crystal's structure and ground state.", "r²SCAN puts the magnetic metals Cr, Fe and Co too low in energy beside many of their compounds, so one that has been made can seem unstable, most of all where that element is among its competing phases."], "caution": "The crystal's structure or ground state is in some doubt; see the notes after the results.", "values": {"log_moment_slope_with_log_volume": 7.71, "hydrostatic_bulk_modulus_GPa": 132}, "structure": {"cell": {"a": 10.178, "b": 3.564, "c": 6.401, "beta": 126.37}, "sites": [["Y", "4i", 0.4385, 0, 0.6866], ["Fe", "4i", 0.2029, 0, 0.0931], ["B", "4i", 0.1962, 0, 0.7683], ["C", "2a", 0, 0, 0]], "relaxed_in": "r²SCAN", "starting_structure": "a calculated one, made by putting other elements into a structure from the Materials Project or the Crystallography Open Database and relaxing it with the learned potential PET-OMat"}, "ground_state": {"method": "r²SCAN", "program": "dft", "energy_above_hull_meV_per_atom": 45, "magnetic_order": "antiferromagnetic"}, "notes_on_the_results": {"notes": ["With 2% less and more volume (steps of 0.02 in ln V), and the shape and atoms relaxed, in the same magnetic order, the pressure changes by +2.77 and −2.49 GPa, which is a bulk modulus of 132 GPa. Each 1% of volume changes a by 0.30%, b by 0.28% and c by 0.34%, and the angles too.", "The integral of the spin density's size, which is 0.26 μB per atom, changes by −15.92% when squeezed and by +14.93% when stretched, so d ln m/d ln V is 7.71.", "The remaining notes are on the crystal's structure and ground state.", "DFT often gives a metal weak moments that the real one lacks, so this one's may not be real."]}, "run_times": {"this_property": ["r²SCAN relaxation in a fixed cell, 7 runs (14 atoms, 540 k-points, spin-polarised): from 35 s (2 steps) to 59 s (4 steps) on 16 vCPUs (AMD EPYC), summing to 5.6 min."]}}